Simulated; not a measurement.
{"formula": "Ra2CeReO6", "space_group": "Fm-3m", "property": "band gap", "method": {"name": "HSE06, without phonons or spin–orbit coupling", "program": "dft", "known_error": "In our one test on a magnet of a 4d or 5d metal HSE06's gap was about 2 eV wider than the measured one, and in 44 magnetic insulators of 3d metals it missed by 0.7 eV on average."}, "notes": ["Whether the gap is direct is judged in the zone of the magnetic cell, which is twice as large as the crystal's primitive cell and folds its bands.", "HSE06 with spin–orbit coupling isn't set up here for magnets.", "Spin–orbit coupling, which is left out, may change this gap.", "An atomic sphere holds only a third to three quarters of a 4d or 5d ion's spin.", "The remaining notes are on the crystal's structure and ground state.", "Nearly all the compounds of Ra from which the hull is built are copies of like elements' compounds, so a missing competing phase is likelier than usual.", "The ground state's two gaps alone don't show whether spin–orbit coupling has inverted the bands.", "The magnetic orders were compared without spin–orbit coupling, which is strong on Re, and can change which is lowest.", "r²SCAN+U can choose the wrong magnetic order, or give one to a crystal that really has none."], "caution": "Some of these results are doubtful; see the notes after them.", "structure": {"cell": {"a": 8.573}, "sites": [["Ra", "8c", 0.25, 0.25, 0.25], ["Ce", "4a", 0, 0, 0], ["Re", "4b", 0.5, 0.5, 0.5], ["O", "24e", 0.265, 0, 0]], "relaxed_in": "r²SCAN+U (U = 1 eV on Ce)", "starting_structure": "a guess, made by putting other elements into another crystal's structure, with its cell estimated from like compounds, by learned potentials and a fit to DFT's volumes"}, "values": {"band_gap_eV": 1.26, "gap_type": "direct", "least_direct_gap_eV": 1.26, "band_gap_with_spin_orbit_eV": null, "sizes_of_the_largest_moments_within_atomic_spheres_μB": {"Re": 1.37}}, "ground_state": {"method": "r²SCAN+U", "program": "dft", "energy_above_hull_meV_per_atom": 0, "band_gap_eV": 0.25, "band_gap_with_spin_orbit_eV": 0.23, "magnetic_order": "antiferromagnetic"}, "notes_on_the_results": {"notes": ["HSE06 can hold up moments and open a false gap in a compound of a 4d or 5d metal that is really a metal, as many ruthenates and molybdates are."]}, "run_times": {"this_property": ["HSE06 single point with band energies, 2 runs (20 atoms, 18 k-points, spin-polarised): 6.3 min (bands at 4 k-points) and 10 min (bands at 5 k-points) on 32 vCPUs (Intel Xeon)."]}}